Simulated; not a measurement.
{"formula": "NbW6Mo5", "space_group": "Immm", "property": "plasma frequency and Fermi velocity", "method": {"name": "r²SCAN", "program": "The DFT code and BoltzTraP2 26.3.1", "known_error": "In our tests on 28 metals, its plasma frequencies missed the measured ones by 13% in the median and were mostly too high, most of all in the magnets Fe and FeSn, at 1.7 and 2.6 times the measured."}, "notes": ["The sums over the Fermi surface are at 300 K, without spin–orbit coupling. The plasma frequency is Drude's, unscreened. All electrons are taken to have one mean free path λ, which isn't calculated. Correlations that make electrons heavier are left out."], "caution": "Some of these results are doubtful; see the notes after them.", "values": {"plasma_frequency_eV": 6.19, "rms_fermi_velocity_1e5_m_per_s": 7.45, "resistivity_times_mean_free_path_1e-16_ohm_m2": 10.4, "lowest_plasma_frequency_eV": 5.91, "highest_plasma_frequency_eV": 6.44, "resistivity_times_mean_free_path_along_best_axis_1e-16_ohm_m2": 9.84, "resistivity_times_mean_free_path_along_worst_axis_1e-16_ohm_m2": 11.1}, "structure": {"cell": {"a": 4.485, "b": 6.337, "c": 13.453}, "sites": [["Nb", "2a", 0, 0, 0], ["W", "4h", 0, 0.2475, 0.5], ["W", "8l", 0, 0.2512, 0.1678], ["Mo", "2d", 0.5, 0, 0.5], ["Mo", "4i", 0, 0, 0.3333], ["Mo", "4j", 0.5, 0, 0.1676]], "relaxed_in": "r²SCAN", "starting_structure": "a calculated one from the Alexandria database"}, "ground_state": {"method": "r²SCAN", "program": "dft", "energy_above_hull_meV_per_atom": 19, "magnetic_order": "none"}, "notes_on_the_results": {"notes": ["The plasma frequency is 6.44 eV along a, 6.20 along b and 5.91 along c, with a root mean square of 6.19. On their own k-mesh, these sums have 0.42 states per eV and atom at the Fermi level.", "The resistivity times λ is 9.84 × 10⁻¹⁶ Ω m² along a, 10.2 along b and 11.1 along c, with a harmonic mean of 10.4.", "These figures aren't quite converged: between the two densest k-meshes that were used, the lowest, the middle and the highest plasma frequency differ by 0.23, 0.24 and 0.18 eV, and their root mean square by 4%.", "A check of the slopes at some points suggests that the interpolation makes the plasma frequency about 4% too low."]}, "run_times": {"this_property": ["r²SCAN single point with band energies, 24 runs (12 atoms, 240 k-points): from 9 s (bands at 77 k-points) to 37 s (bands at 320 k-points) on 16 vCPUs (AMD EPYC), summing to 10 min.", "BoltzTraP2, band interpolation and Boltzmann transport, 4 runs (12 atoms, 10 bands): from 8 s (77 irreducible k-points) to 16 s (1,178 irreducible k-points) on 4 vCPUs (AMD EPYC), summing to 45 s.", "BoltzTraP2, band interpolation and Boltzmann transport, 2 runs (12 atoms, 10 bands): 45 s (3,306 irreducible k-points) and 5.4 min (9,786 irreducible k-points) on 32 vCPUs (Intel Xeon).", "Together these used 6.1 vCPU-hours."]}}